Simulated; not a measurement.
{"formula": "ScB2", "space_group": "P6/mmm", "property": "dilute substitutional solute", "of": {"solute": "O", "on_the_site_of": "B"}, "method": {"name": "r²SCAN supercell, relaxed in a fixed cell and corrected for its strain", "program": "dft", "known_error": "In pure non-magnetic metals, plain r²SCAN missed 22 measured heats of solution by 0.13 eV on average and up to 0.5, 32 changes of volume by 0.6 Å³ and up to 3.8, with transition metals' the worst, and 18 bindings with a vacancy by 0.07 eV and up to 0.2, and all three heats at saturation were 0.3 to 0.7 eV too high; no compound was checked."}, "notes": ["One atom of O took the place of one of B in a supercell of 81 atoms that repeats every 9.4 Å, and the atoms were relaxed in the fixed cell.", "Only the kinds of vacancy beside the solute were calculated, and the host's commonest may be another."], "caution": "Some of these results are doubtful; see the notes after them.", "structure": {"cell": {"a": 3.142, "c": 3.526}, "sites": [["Sc", "1a", 0, 0, 0], ["B", "2d", "1/3", "2/3", 0.5]], "relaxed_in": "r²SCAN", "starting_structure": "a measured one from the Crystallography Open Database"}, "values": {"replaces": "B", "heat_of_solution_from_its_element_eV": -1.77, "chemical_potential_of_the_replaced_atom_for_that_heat_from_its_element_eV": -1.35, "heat_of_solution_at_saturation_eV": 4.24, "change_of_volume_Å3_per_solute_atom": 2.0, "strongest_binding_with_a_neighbouring_vacancy_eV": 2.17, "that_vacancy_is_of": "B"}, "ground_state": {"method": "r²SCAN", "program": "dft", "energy_above_hull_meV_per_atom": 0, "magnetic_order": "none"}, "notes_on_the_results": {"notes": ["Its heat of solution on B is −1.77 eV, counted from O₂ molecules, so dissolving it gives off heat. That is for the growth of the host that favours the solute most, with a chemical potential, counted from the element at 0 K, of −1.35 eV for B, in equilibrium with elemental Sc. At saturation the heat on B is 4.24 eV, with chemical potentials, counted from the elements at 0 K, of −4.74 eV for O and −0.09 eV for B, in equilibrium with solid B₆O from the Materials Project and solid Sc₂O₃ from the Materials Project. The higher the heat at saturation, the less dissolves there. The other elements' sites weren't calculated, and may be cheaper.", "Relaxing moves the nearest atoms: 3 B by 0.15 to 0.34 Å outwards. The O ends 0.47 Å off the site, and as nearest neighbours has 3 B at 1.50 to 2.42 Å and 4 Sc at 2.36 Å. By the cell's stress and the host's bulk modulus, each atom of O would swell the crystal by 2.0 Å³, or 20% of a mean atom's volume. This state has no moments, and no run started with one on the solute.", "Its binding energy with a vacancy of B at 1.81 Å is 2.17 eV, so they attract. There the O, which is on B, moves 0.13 Å away from the empty site. That is counted from the solute and the vacancy in cells of their own, with every cell corrected for its strain.", "A vacancy of B at 1.81 Å gains 2.17 eV beside the O, and alone takes only 2.10 eV in the growth for which the heat of solution is given. So by these energies the O would make its own vacancy, and dissolve more cheaply than the heat of solution says, which is for the lone atom.", "No site between the atoms was calculated. Each cell was relaxed again after the O, or a lone vacancy's neighbour, had been pushed 0.3 Å off its place, so that no symmetry could hold it. That lowered the cell's energy by 0.40 eV for the lone O on B and 0.37 eV for the pair with a vacancy of B at 1.81 Å, and the results above are for those forms. A lower form may still have been missed. Zero-point motion and the entropy of vibrations are left out."]}, "run_times": {"this_property": ["Choice of a supercell: 3 s on 16 vCPUs (Intel Xeon).", "r²SCAN single point, 3 runs (3 atoms, 18×18×18 k-mesh): 8 s each on 4 vCPUs (AMD EPYC), summing to 24 s.", "r²SCAN single point, 10 runs: from 30 s (81 atoms, 3×3×3 k-mesh, spin-polarised) to 4.5 min (80 atoms, 6×6×6 k-mesh) on 16 vCPUs (AMD EPYC), summing to 17 min.", "r²SCAN relaxation in a fixed cell, 11 runs (3×3×3 k-mesh): from 20 s (81 atoms, 4 steps) to 78 s (81 atoms, 8 steps) on 16 vCPUs (AMD EPYC), summing to 7.8 min.", "Together these used 6.8 vCPU-hours.", "Its runs, timed or not, include those on the perfect crystal, but not any shared ones behind its elements' energies and its competing phases."]}}